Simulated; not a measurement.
{"material": "amorphous Ga₀.₇Al₀.₃O₀.₉₁N₀.₃₉ on GaN", "family": "amorphous insulators on GaN and silicon carbide", "design": {"channel": "GaN", "host": "Ga", "guest": "Al", "share": 0.3, "nitrogen": 0.3}, "what": "one cell of amorphous Ga₀.₇Al₀.₃O₀.₉₁N₀.₃₉", "formula": "Al17Ga39N22O51", "method": "Quenched from the melt with the learned potential PET-MAD, which also gave the vibrations, and relaxed with its cell in r²SCAN (our DFT code). The gap with vibrations is from one snapshot, so its difference from the gap at rest is noisy. A gap is at Γ. It passes over one filled level for every 20 anions, and up to as many empty ones that are spread over fewer than ten atoms. The optical permittivity is from r²SCAN in VASP.", "check_against_measurements": {"summary": "Barriers for holes were compared with 18 photoemission values from three groups, mostly of simple oxides on GaN. A change of insulator within one group's values was 0.63 eV off, against 1.03 eV for predicting no change, but among the metal oxides alone it was hardly better than predicting no change. Barriers for electrons failed the same check (1.6 eV off, no better than no change), and oxynitrides, the interface's own dipole and the other properties are unchecked.", "properties": {"barrier for holes": {"bar": "missed, with an error in a change of 0.63 eV, where 0.5 was allowed and predicting no change gives 1.03", "least_change_taken_as_resolved": "0.65 eV"}}, "failed": {"barrier for electrons": "an error in a change of 1.63 eV, against a bar of 0.50 and 1.60 for predicting no change"}}, "known_limit": "Against 12 measured cases on GaN and SiC, ten of this method's conduction edges were within about 0.8 eV, as often high as low. MgO's was about 3 eV too low, and that of an oxide of Al and Ti 1.5 eV too high. So a change in the barrier for electrons between insulators was no better than predicting none.", "caveats": ["By our own rule, a cell is partly crystallised if its cations' strongest Bragg peak is over half a perfect crystal's. Glassy ones have 0.15 to 0.4 of it, and some lie between.", "The hybrid's gaps of these glasses can miss those of real films by about 2 eV either way. Silica's is 9.9 eV against a measured 8.9 (Afanas'ev and Stesmans, 2000), and MgO's barriers on GaN are 2.3 eV for holes and 0.1 for electrons, against a measured 1.2 and 2.8 (Supardan and colleagues, 2019)."], "quench_ps": 15.0, "partly_crystallised": false, "density_g_cm3": 4.531, "optical_permittivity_zz": 3.747, "gap_ev": {"r2scan": 2.41, "hse06": 3.351, "dielectric_dependent_pbe0": 4.225, "dielectric_dependent_pbe0_with_vibrations": 3.974}, "cations": {"Al": {"anions_around": 4.353, "median_bond_angstrom": 1.814}, "Ga": {"anions_around": 4.128, "median_bond_angstrom": 1.909}}, "largest_force_left_ev_angstrom": 0.011, "structure_from_learned_potential": {"lattice_angstrom": [[11.649, 0.0, 0.0], [0.0, 11.649, 0.0], [0.0, 0.0, 11.649]], "sites_fractional": [["O", 0.7119, 0.4392, 0.2022], ["O", 0.0297, 0.9006, 0.1641], ["N", 0.3956, 0.0818, 0.3216], ["Ga", 0.7908, 0.4614, 0.3532], ["N", 0.5209, 0.3154, 0.3338], ["Ga", 0.2371, 0.5021, 0.5553], ["N", 0.6632, 0.8608, 0.6068], ["N", 0.9101, 0.9604, 0.5441], ["Ga", 0.3842, 0.9406, 0.2246], ["O", 0.6507, 0.1625, 0.1744], ["O", 0.2725, 0.3469, 0.9138], ["N", 0.1407, 0.1902, 0.4039], ["O", 0.6561, 0.7078, 0.1748], ["N", 0.9164, 0.1359, 0.0501], ["Ga", 0.0, 0.8262, 0.5372], ["O", 0.9464, 0.4999, 0.7211], ["O", 0.4577, 0.686, 0.028], ["Ga", 0.9959, 0.443, 0.9659], ["O", 0.8069, 0.7151, 0.7834], ["Ga", 0.1425, 0.8541, 0.2787], ["Ga", 0.9293, 0.0224, 0.1675], ["Ga", 0.193, 0.3307, 0.3404], ["O", 0.2629, 0.5182, 0.7095], ["Ga", 0.1815, 0.0732, 0.7757], ["Ga", 0.5663, 0.4855, 0.7187], ["Al", 0.9941, 0.2519, 0.1624], ["Ga", 0.648, 0.0177, 0.2491], ["Ga", 0.478, 0.0608, 0.4643], ["Al", 0.8679, 0.8333, 0.8606], ["O", 0.1416, 0.8286, 0.6202], ["N", 0.9449, 0.3943, 0.1103], ["Al", 0.5691, 0.5736, 0.4972], ["Al", 0.1943, 0.6227, 0.9771], ["Ga", 0.5829, 0.2139, 0.6423], ["O", 0.1916, 0.9473, 0.4024], ["Ga", 0.238, 0.9494, 0.5556], ["O", 0.5101, 0.4206, 0.0856], ["Ga", 0.0017, 0.492, 0.2272], ["Ga", 0.6649, 0.2293, 0.3763], ["Al", 0.2654, 0.2958, 0.0542], ["O", 0.6419, 0.5315, 0.3752], ["N", 0.7644, 0.824, 0.3682], ["O", 0.032, 0.3483, 0.3049], ["Ga", 0.4143, 0.2295, 0.2371], ["N", 0.2688, 0.3606, 0.4884], ["Al", 0.9833, 0.2805, 0.7336], ["Ga", 0.3557, 0.636, 0.7667], ["N", 0.8946, 0.6966, 0.5509], ["Ga", 0.8346, 0.5633, 0.8102], ["Al", 0.5374, 0.7793, 0.102], ["Al", 0.9432, 0.5476, 0.5787], ["O", 0.2487, 0.7061, 0.8594], ["O", 0.1165, 0.6968, 0.0776], ["N", 0.0255, 0.8455, 0.8676], ["Ga", 0.5528, 0.2458, 0.0372], ["Ga", 0.9875, 0.0774, 0.6145], ["Ga", 0.0303, 0.8129, 0.0256], ["O", 0.0822, 0.5318, 0.5176], ["Al", 0.1919, 0.4115, 0.8082], ["Al", 0.3738, 0.683, 0.355], ["N", 0.967, 0.235, 0.5568], ["O", 0.4526, 0.1972, 0.5525], ["O", 0.4637, 0.541, 0.833], ["O", 0.6652, 0.0922, 0.6712], ["O", 0.0058, 0.1271, 0.7715], ["Ga", 0.7556, 0.7277, 0.6299], ["N", 0.1704, 0.0865, 0.6174], ["O", 0.3098, 0.7972, 0.2713], ["O", 0.6392, 0.6104, 0.6246], ["Ga", 0.8202, 0.3119, 0.5688], ["Ga", 0.7852, 0.4202, 0.0672], ["Al", 0.1644, 0.2397, 0.5591], ["Ga", 0.228, 0.0837, 0.3307], ["O", 0.8361, 0.4605, 0.5167], ["N", 0.4102, 0.945, 0.5651], ["O", 0.4153, 0.5629, 0.2672], ["O", 0.1574, 0.5416, 0.2635], ["Ga", 0.7556, 0.9442, 0.4859], ["O", 0.4188, 0.9491, 0.0459], ["O", 0.0149, 0.3119, 0.8813], ["Al", 0.7115, 0.3335, 0.8264], ["O", 0.8254, 0.2944, 0.7343], ["Ga", 0.4319, 0.3398, 0.4761], ["O", 0.8151, 0.2922, 0.3656], ["O", 0.2731, 0.6306, 0.4561], ["Ga", 0.5138, 0.8131, 0.5557], ["O", 0.538, 0.8839, 0.23], ["O", 0.4841, 0.4679, 0.5678], ["O", 0.6988, 0.484, 0.8081], ["Ga", 0.1537, 0.8189, 0.784], ["N", 0.2912, 0.3456, 0.2137], ["Ga", 0.2995, 0.0608, 0.0346], ["O", 0.2733, 0.9289, 0.7761], ["N", 0.6435, 0.06, 0.4076], ["Al", 0.9753, 0.2289, 0.3935], ["N", 0.0459, 0.7682, 0.3796], ["O", 0.8593, 0.5275, 0.9607], ["Ga", 0.8842, 0.7158, 0.3761], ["Ga", 0.0442, 0.1631, 0.9495], ["O", 0.1346, 0.323, 0.6934], ["N", 0.3973, 0.1971, 0.0724], ["O", 0.5251, 0.9455, 0.8089], ["O", 0.4252, 0.7533, 0.6888], ["N", 0.7069, 0.3029, 0.9814], ["O", 0.6687, 0.2893, 0.5315], ["O", 0.9572, 0.1399, 0.2692], ["O", 0.8688, 0.7878, 0.0117], ["Ga", 0.6335, 0.7481, 0.3294], ["Al", 0.546, 0.9706, 0.9577], ["O", 0.2938, 0.5357, 0.0523], ["Ga", 0.1194, 0.6287, 0.396], ["Al", 0.2934, 0.5013, 0.1995], ["O", 0.6291, 0.8597, 0.0144], ["Al", 0.6671, 0.9616, 0.7351], ["O", 0.2363, 0.0036, 0.181], ["N", 0.8989, 0.5731, 0.3097], ["N", 0.5095, 0.7107, 0.4315], ["Ga", 0.4503, 0.536, 0.9959], ["O", 0.7751, 0.9427, 0.8323], ["O", 0.5736, 0.321, 0.7566], ["Ga", 0.5572, 0.4553, 0.2444], ["N", 0.1852, 0.0885, 0.9287], ["Ga", 0.7566, 0.1513, 0.0297], ["Al", 0.4088, 0.9027, 0.7247], ["O", 0.6154, 0.1022, 0.9637], ["O", 0.1259, 0.2385, 0.0889], ["Ga", 0.7554, 0.8186, 0.108], ["O", 0.7785, 0.964, 0.1701], ["O", 0.1159, 0.5179, 0.8991]]}, "structure_after_r2scan": {"lattice_angstrom": [[11.339, -0.036, 0.088], [-0.036, 11.963, 0.178], [0.088, 0.178, 11.627]], "sites_fractional": [["O", 0.7207, 0.4454, 0.2153], ["O", 0.0366, 0.9003, 0.1665], ["N", 0.394, 0.0925, 0.3334], ["Ga", 0.7993, 0.4627, 0.362], ["N", 0.5279, 0.3194, 0.3362], ["Ga", 0.2323, 0.4966, 0.5539], ["N", 0.6635, 0.8595, 0.59], ["N", 0.9104, 0.9562, 0.5308], ["Ga", 0.3795, 0.9474, 0.259], ["O", 0.6536, 0.1671, 0.1646], ["O", 0.2813, 0.3438, 0.9135], ["N", 0.1432, 0.1939, 0.4029], ["O", 0.6177, 0.7161, 0.1743], ["N", 0.9301, 0.1363, 0.0545], ["Ga", 0.9966, 0.8206, 0.5325], ["O", 0.9405, 0.5225, 0.7334], ["O", 0.4461, 0.7158, 0.0084], ["Ga", 0.9879, 0.4337, 0.9559], ["O", 0.7892, 0.7219, 0.7924], ["Ga", 0.1419, 0.8498, 0.2848], ["Ga", 0.9361, 0.023, 0.1727], ["Ga", 0.1988, 0.3326, 0.3373], ["O", 0.2651, 0.5118, 0.707], ["Ga", 0.1751, 0.0639, 0.7763], ["Ga", 0.5585, 0.4821, 0.7255], ["Al", 0.9975, 0.2512, 0.1649], ["Ga", 0.6411, 0.0292, 0.2422], ["Ga", 0.4796, 0.0658, 0.4725], ["Al", 0.8459, 0.8323, 0.8798], ["O", 0.1342, 0.8305, 0.6201], ["N", 0.9438, 0.3879, 0.1062], ["Al", 0.5652, 0.574, 0.505], ["Al", 0.1853, 0.6157, 0.974], ["Ga", 0.5859, 0.2118, 0.6511], ["O", 0.1888, 0.9513, 0.3967], ["Ga", 0.2332, 0.9507, 0.5529], ["O", 0.5265, 0.4583, 0.0868], ["Ga", 0.0044, 0.4868, 0.2142], ["Ga", 0.6692, 0.2305, 0.3834], ["Al", 0.2787, 0.2946, 0.0543], ["O", 0.6491, 0.5493, 0.3799], ["N", 0.7614, 0.8117, 0.3365], ["O", 0.035, 0.346, 0.2991], ["Ga", 0.4236, 0.2323, 0.2392], ["N", 0.2683, 0.3598, 0.4877], ["Al", 0.9872, 0.2594, 0.7378], ["Ga", 0.3477, 0.6354, 0.7637], ["N", 0.8851, 0.6948, 0.5475], ["Ga", 0.8225, 0.5748, 0.8212], ["Al", 0.5158, 0.8153, 0.0863], ["Al", 0.9348, 0.5501, 0.5876], ["O", 0.2312, 0.6992, 0.851], ["O", 0.0995, 0.6818, 0.0739], ["N", 0.0098, 0.8459, 0.874], ["Ga", 0.5625, 0.2257, 0.0285], ["Ga", 0.9877, 0.0705, 0.606], ["Ga", 0.0219, 0.8067, 0.0323], ["O", 0.0729, 0.5221, 0.5234], ["Al", 0.1963, 0.404, 0.808], ["Al", 0.3663, 0.6779, 0.357], ["N", 0.9693, 0.2296, 0.5578], ["O", 0.4533, 0.1966, 0.5605], ["O", 0.4605, 0.5488, 0.8352], ["O", 0.6772, 0.0933, 0.6565], ["O", 0.0027, 0.1117, 0.7684], ["Ga", 0.7477, 0.7278, 0.6343], ["N", 0.1694, 0.0832, 0.6145], ["O", 0.3086, 0.799, 0.279], ["O", 0.6312, 0.6127, 0.6316], ["Ga", 0.8244, 0.3106, 0.5722], ["Ga", 0.7779, 0.4192, 0.0729], ["Al", 0.1654, 0.2368, 0.5586], ["Ga", 0.2225, 0.0894, 0.3259], ["O", 0.8306, 0.4593, 0.5262], ["N", 0.4066, 0.9438, 0.5632], ["O", 0.4144, 0.5632, 0.2726], ["O", 0.16, 0.5335, 0.2594], ["Ga", 0.7567, 0.9387, 0.4645], ["O", 0.4437, 0.9497, 0.0103], ["O", 0.0181, 0.3017, 0.8816], ["Al", 0.7141, 0.3369, 0.829], ["O", 0.831, 0.2962, 0.7377], ["Ga", 0.435, 0.337, 0.48], ["O", 0.8215, 0.2954, 0.3709], ["O", 0.2608, 0.6226, 0.4541], ["Ga", 0.5058, 0.8125, 0.5518], ["O", 0.5297, 0.9105, 0.2204], ["O", 0.4873, 0.4606, 0.5713], ["O", 0.6947, 0.4817, 0.8101], ["Ga", 0.1383, 0.8162, 0.7849], ["N", 0.3029, 0.3483, 0.2095], ["Ga", 0.3247, 0.0548, 0.0273], ["O", 0.2621, 0.9231, 0.7769], ["N", 0.646, 0.0629, 0.4024], ["Al", 0.9768, 0.2296, 0.3932], ["N", 0.0472, 0.7604, 0.3821], ["O", 0.8541, 0.5266, 0.9669], ["Ga", 0.8838, 0.7108, 0.3718], ["Ga", 0.0671, 0.1668, 0.9631], ["O", 0.1373, 0.3145, 0.6953], ["N", 0.408, 0.1954, 0.0754], ["O", 0.5287, 0.9502, 0.7885], ["O", 0.4184, 0.7558, 0.6888], ["N", 0.7111, 0.3039, 0.9843], ["O", 0.6694, 0.2884, 0.5351], ["O", 0.9579, 0.1395, 0.2735], ["O", 0.8572, 0.7894, 0.0335], ["Ga", 0.6293, 0.7155, 0.3298], ["Al", 0.5897, 0.9671, 0.9287], ["O", 0.2972, 0.5441, 0.0493], ["Ga", 0.1, 0.6111, 0.3898], ["Al", 0.2998, 0.5009, 0.1941], ["O", 0.6462, 0.8659, 0.0215], ["Al", 0.669, 0.9607, 0.7105], ["O", 0.2526, 0.009, 0.1775], ["N", 0.9207, 0.5671, 0.3202], ["N", 0.5009, 0.7066, 0.4378], ["Ga", 0.4597, 0.568, 0.9995], ["O", 0.7498, 0.9377, 0.8342], ["O", 0.5741, 0.3164, 0.762], ["Ga", 0.5585, 0.4619, 0.2438], ["N", 0.2033, 0.0919, 0.9255], ["Ga", 0.7715, 0.1562, 0.0281], ["Al", 0.4025, 0.8996, 0.7262], ["O", 0.6369, 0.1047, 0.9492], ["O", 0.1366, 0.2376, 0.0954], ["Ga", 0.7479, 0.8219, 0.1455], ["O", 0.7802, 0.9758, 0.1746], ["O", 0.1184, 0.505, 0.8996]]}, "run_times": ["r²SCAN and HSE06 on the channel's crystal in our DFT code (4 atoms): 11 s on 16 vCPUs (Intel Xeon).", "melt, quench and vibrations of the glass with PET-MAD, 6 runs (129 atoms): 3,050 to 4,004 s each on 4 vCPUs (AMD EPYC).", "r²SCAN relaxation of the glass in our DFT code, 6 runs (129 atoms): 147 to 541 s each on 16 vCPUs (AMD EPYC, Intel Xeon).", "levels of the glass in our DFT code, once with HSE06 and twice with dielectric-dependent PBE0, 6 runs (129 atoms): 323 to 1,130 s each on 16 vCPUs (AMD EPYC, Intel Xeon).", "melt and quench of the insulator on the channel with PET-MAD, 10 runs (314 atoms): 800 to 1,915 s each on 16 vCPUs (AMD EPYC, Intel Xeon).", "r²SCAN relaxation of the stack in our DFT code, 10 runs (404 atoms): 433 to 1,512 s each on 16 vCPUs (Intel Xeon)."]}